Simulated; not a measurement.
{"formula": "Ba2Pd3In6", "space_group": "P-62m", "property": "optical response and colour of a metal", "method": {"name": "r²SCAN", "program": "dft", "known_error": "In our tests on 21 metals, its reflectance near 633 nm missed the measured one by 4 percentage points in the median, but by 19 to 28 in copper, TiN and AuAl₂, and in an earlier test by 38 in VN."}, "notes": ["The spectrum is that of independent particles, without local fields or spin–orbit coupling. The free electrons' damping isn't calculated, but taken as 0.1 eV. The transitions between bands are smeared by 0.1 eV, and their lifetimes, which would smooth peaks and dips, are left out.", "A reflectance is a flat surface's at normal incidence, and the colour is that of its mirror reflection in daylight. They and ε are means over polarisations. The film is free-standing and has that mean ε, and the sunlight is AM1.5G. The sphere is far smaller than the wavelength, and a value for a range is a mean over photon energy. The dip is the lowest clear local minimum from 390 to 750 nm, and its place is only rough.", "The lowest plasmon is taken as the first energy at which ε₁ rises through zero with an ε₂ under 2, or under 5 if that zero is sharp. The strongest peak of energy loss can lie far higher. Over 8 eV ε₁ often grazes zero, so the plasmon can be many eV wide, and another zero could have counted. Its energy hasn't been tested against measurement."], "structure": {"cell": {"a": 8.419, "c": 4.698}, "sites": [["Ba", "2c", "1/3", "2/3", 0], ["Pd", "3g", 0.3665, 0, 0.5], ["In", "3f", 0.202, 0, 0], ["In", "3g", 0.6987, 0, 0.5]], "relaxed_in": "r²SCAN", "starting_structure": "a calculated one from the Alexandria database"}, "values": {"unscreened_plasma_energy_of_free_electrons_eV": 3.88, "least_unscreened_plasma_energy_over_polarisations_eV": 3.53, "polarisation_of_plasmon_and_onset": "along c", "lowest_plasmon_eV": 10.69, "interband_onset_eV": null, "reflectance_percent": {"450 nm": 46, "550 nm": 69, "633 nm": 65, "650 nm": 66}, "permittivity_at_633_nm": {"ε1": -9.9, "ε2": 16}, "dip_in_reflectance": {"wavelength_nm": 620, "reflectance_percent": 64}, "interband_ε2": {"0.5 eV": 46, "0.75 eV": 50, "1 eV": 57, "1.25 eV": 36, "1.5 eV": 21, "2 eV": 16, "3 eV": 8.6, "5 eV": 4.6}, "plasmonic_quality_−ε1/ε2_at_633_nm": 0.61, "colour_CIELAB": {"L*": 85, "a*": -9, "b*": 15, "C*": 18}, "sunlight_absorbed_by_an_opaque_piece_percent": 34, "daylight_through_a_10_nm_film_percent": 31, "width_of_hyperbolic_range_eV": 0.0, "absorption_of_a_small_sphere_in_water_um2_per_um3": {"400 to 700 nm": 25, "700 to 1350 nm": 4.3}, "mean_interband_ε2_from_800_to_2500_nm": 43}, "ground_state": {"method": "r²SCAN", "program": "dft", "energy_above_hull_meV_per_atom": 63, "magnetic_order": "none"}, "notes_on_the_results": {"notes": ["The free electrons' plasma energy is 3.88 eV (3.5 across c and 4.5 along c). The plasmon is given for light polarised along c, where the crystal conducts best. That polarisation's ε₁ first rises through zero at 0.74 eV, but with an ε₂ of 58 that is too damped to count as a plasmon. The lowest zero that is sharp, or has little loss, is the plasmon at 10.69 eV.", "Up to 8 eV, the mean ε₂ of the transitions between bands has local peaks of 63 at 0.9 eV and 8.8 at 3.2 eV. For light polarised along c, the ε₂ of the transitions between bands is already over 1 at 0.3 eV, the lowest energy that is looked at, so no onset is given. A clear window, in which it stays under 1 just above the plasmon, is looked for only where the plasmon lies under 5 eV.", "The absorption of a small sphere of it in water has no strong, clear peak between 0.5 and 5 eV, but rises to 92 μm² per μm³ by 5 eV. The sphere's plasmon needs ε₁ near −3.5 and a small ε₂.", "From 4.99 eV to 5.45 eV, ε₁ is negative for one polarisation and positive for another, and that is the widest of several such stretches. But to count as hyperbolic it has to be larger in size than ε₂ in both, and no such range is 0.05 eV wide. Within that stretch it comes nearest at 5.28 eV, where ε is −2.3 + 3.9i across c and 0.46 + 4.2i along c."]}, "run_times": {"this_property": ["r²SCAN single point with independent-particle optics (11 atoms, 225 k-points, 183 bands, k·p interpolation between the k-points): 1.9 min on 4 vCPUs (AMD EPYC)."]}}